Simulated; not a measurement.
{"formula": "ZnNi4O8", "space_group": "R-3m", "property": "relaxed structure and formation energy", "method": {"name": "r²SCAN+U (U = 2.4 eV on Ni)", "program": "dft", "known_error": "On oxides and halides with a U in our tests, it missed measured formation enthalpies by 0.03 eV per atom and volumes by 1% on average. Its competing phases and elements may have used any of our builds. Put on one zero, their energies agreed within 0.13 meV per atom in nine of ten, but about one magnetic run in fifty ended in another state."}, "notes": ["A learned potential took the relaxation's first steps, and DFT finished it. No distortion of lower symmetry was looked for, except any that an order of spins or orbitals brings, so the crystal may be unstable against one.", "The hull is built from a list of measured and predicted phases of these elements, in the same method. Most of those were relaxed by a learned potential and then loosely by DFT, which in a few left the potential's cell as it was.", "The energies of the metals with a U, and of O₂, F₂ and Cl₂, each have a shift that is fitted to measured formation enthalpies.", "A label such as Ni1 counts that element's sites, in the structure's order.", "The formation energy is relative to hcp Zn, Ni's fitted energy and O₂'s fitted energy.", "The relaxed crystal is itself among the listed phases, one from the Materials Project.", "Its gap is called direct or indirect in the zone of the magnetic cell, which is twice as large as the crystal's primitive cell and folds its bands.", "In our tests on oxides of divalent Mn or Ni, the gap in r²SCAN with a U was mostly too narrow, by up to 1.8 eV.", "r²SCAN+U can choose the wrong magnetic order, or give one to a crystal that really has none."], "caution": "Some of these results are doubtful; see the notes after them.", "structure": {"cell": {"a": 5.654, "c": 14.815}, "sites": [["Zn", "3a", 0, 0, 0], ["Ni", "3b", 0, 0, 0.5], ["Ni", "9d", 0.5, 0, 0.5], ["O", "6c", 0, 0, 0.2305], ["O", "18h", 0.1539, 0.8461, 0.099]], "relaxed_in": "r²SCAN+U (U = 2.4 eV on Ni)", "before_relaxation": {"source": "a calculated one from the Alexandria database", "space_group": "R-3m", "cell": {"a": 5.706, "c": 15.011}, "sites": [["Zn", "3a", 0, 0, 0], ["Ni", "3b", 0, 0, 0.5], ["Ni", "9d", 0.5, 0, 0.5], ["O", "6c", 0, 0, 0.23], ["O", "18h", 0.1539, 0.8461, 0.0994]]}}, "values": {"formation_energy_eV_per_atom": -0.953, "energy_above_hull_meV_per_atom": 89, "band_gap_eV": 0.29, "gap_is_direct": true, "least_direct_gap_eV": 0.29, "density_g_per_cm3": 5.2, "volume_Å3_per_atom": 10.52, "magnetic_order": "antiferromagnetic", "kind_of_order_is_decided_in_this_method": true, "net_moment_μB_per_formula_unit": 0.0, "dimensions_of_bonding": 3, "is_polar": false, "nearest_neighbours_Å": {"Ni–O": 1.87, "Zn–O": 2.1}, "neighbours": {"Zn": "6 O at 2.10 Å [ZnO₆ octahedron, angles 77 to 103°]", "Ni1": "6 O at 2.02 Å [NiO₆ octahedron, angles 82 to 98°]", "Ni2": "6 O (4 at 1.87 and 2 at 1.89 Å) [NiO₆ octahedron, angles 82 to 98°]", "O1": "3 Ni at 1.89 Å", "O2": "3 Ni (2 at 1.87 and 1 at 2.02 Å) and 1 Zn at 2.10 Å"}, "shortest_distances_of_other_pairs_Å": {"Ni–Ni": 2.83, "Zn–Ni": 2.96}, "lowest_mixture_of_other_formulas": [{"formula": "ZnNi2O4", "space_group": "I4_1/a", "share_of_atoms": 0.538, "formation_energy_eV_per_atom": -1.222, "structure_is_from": "the Materials Project"}, {"formula": "Ni7O8", "space_group": "Fm-3m", "share_of_atoms": 0.33, "formation_energy_eV_per_atom": -1.166, "structure_is_from": "our own calculations"}, {"formula": "O2", "share_of_atoms": 0.132}], "energy_above_that_mixture_meV_per_atom": 89}, "notes_on_the_results": {"notes": ["Through its 6 O, Zn shares edges with 6 Ni, and corners with 6 Ni. Through its 6 O, Ni1 shares edges with 6 Ni, and corners with 6 Zn. Through its 6 O, Ni2 shares edges with 2 Zn and 6 Ni.", "Learned potentials relaxed some other structures of this formula and put them higher, and DFT didn't calculate them. The nearest is in space group Cm, and is estimated to lie about 115 meV per atom higher.", "Occupations of the d shells' natural orbitals, out of 1 for each spin, with U = 2.4 eV on Ni: Ni1, majority 0.99 × 5 and minority 0.99 × 2, 0.98, 0.16 × 2; Ni2, 1.00, 0.99 × 2, 0.54 × 2 in both spins.", "The electrons with a U may settle in several states, and this is the lowest that a search found in this cell."]}, "run_times": {"relaxation_and_ground_state": ["The learned potential PET-OMat, first guess at the structure, which DFT may not use (13 atoms): 11 s on 4 vCPUs (AMD EPYC).", "r²SCAN+U single point, 16 runs: from 6 s (13 atoms, 5×5×5 k-mesh, spin-polarised, light settings) to 31 s (13 atoms, 4×4×4 k-mesh, spin-polarised) on 4 vCPUs (AMD EPYC), summing to 3.9 min.", "r²SCAN+U single point, 4 runs (spin-polarised): from 9 s (13 atoms, 432 k-points) to 69 s (26 atoms, 216 k-points) on 16 vCPUs (AMD EPYC), summing to 1.8 min.", "r²SCAN+U search for the lowest filling of the orbitals, 3 runs (spin-polarised, light settings): from 11 s (13 atoms, 16 k-points) to 28 s (26 atoms, 12 k-points) on 4 vCPUs (AMD EPYC), summing to 55 s.", "r²SCAN+U relaxation (13 atoms, 5×5×5 k-mesh, spin-polarised, 6 steps): 10 s on 16 vCPUs (AMD EPYC).", "r²SCAN+U single point (13 atoms, 4×4×4 k-mesh, spin-polarised): 52 s on 4 vCPUs (AMD EPYC).", "r²SCAN+U single point with band energies, 3 runs (26 atoms, 216 k-points, spin-polarised): from 35 s (bands at 9 k-points) to 69 s (bands at 160 k-points) on 16 vCPUs (AMD EPYC), summing to 2.3 min.", "Together these used 93 vCPU-minutes."]}}